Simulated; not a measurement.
{"formula": "Ca2MgSi2O7", "space_group": "P-42_1m", "property": "lattice thermal conductivity", "of": {"temperature_K": 300}, "method": {"name": "harmonic phonons by finite displacements in r²SCAN", "program": "Our DFT code for the forces and phonopy 4.13 for the interpolation, with our own scripts for the force constants and sums", "known_error": "In our tests of r²SCAN, 11 of 136 crystals with a measured structure had an imaginary mode, and in 7 crystals whose lowest mode was at 20i to 73i cm⁻¹, VASP's lay within 9 cm⁻¹ of it."}, "notes": ["The remaining notes are on the crystal's structure and ground state.", "The gap in r²SCAN is typically 20 to 30% too narrow, by our tests."], "caution": "Some of these results are doubtful; see the notes after them.", "values": {"conductivity_W_per_m_K": null}, "structure": {"cell": {"a": 7.821, "c": 4.984}, "sites": [["Ca", "4e", 0.1682, 0.6682, 0.4956], ["Mg", "2a", 0, 0, 0], ["Si", "4e", 0.3591, 0.8591, 0.0689], ["O", "2c", 0, 0.5, 0.8141], ["O", "4e", 0.3582, 0.8582, 0.7477], ["O", "8f", 0.0819, 0.1847, 0.7813]], "relaxed_in": "r²SCAN", "starting_structure": "a calculated one from the Materials Project"}, "ground_state": {"method": "r²SCAN", "program": "our DFT code", "energy_above_hull_meV_per_atom": 21, "magnetic_order": "none"}, "notes_on_the_results": {"notes": ["No conductivity was calculated, since the Boltzmann equation needs every phonon to be real.", "There are imaginary modes at 1 of the 6 wavevectors that were calculated. The lowest calculated mode is 26i cm⁻¹ at X. It has 59% of its kinetic energy on O and 30% on Ca. O moves furthest. So the crystal would distort at 0 K, unless zero-point motion prevents it. Heat can make such a structure stable, which harmonic phonons can't show."]}, "run_times": {"this_property": ["Our DFT code, r²SCAN single point, 23 runs (24 atoms, 32 k-points): 23 to 28 s each on 4 vCPUs (AMD EPYC), summing to 9.6 min.", "Our DFT code, r²SCAN single point, 70 runs (48 atoms, 16 k-points): 12 to 30 s each on 16 vCPUs, summing to 20 min.", "Our DFT code, r²SCAN DFPT permittivity and Born charges with their ground state (24 atoms, 45 k-points, further k-points of its own for the field's response): 47 s on 4 vCPUs (Intel Xeon).", "phonopy, phonon spectrum and thermal properties from given force constants (24 atoms): 7 s on 4 vCPUs (Intel Xeon).", "phonopy, phonon density of states from given force constants (24 atoms): 2 s on 4 vCPUs (Intel Xeon).", "Together these used 6.0 vCPU-hours."]}}